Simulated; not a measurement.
{"formula": "Na3NbOF6", "space_group": "P2_12_12_1", "property": "orbital make-up of the electronic states", "method": {"name": "r²SCAN, with Löwdin's projections of the states", "program": "our DFT code", "known_error": "In our tests on 61 crystals, our DFT code and VASP agreed within 0.05 eV on a centre and 1 point on a share nine times in ten, but another choice of orbitals often changes a share by 10 to 60% of itself, and typically moves a centre by 0.1 eV, or by 0.3 for an early metal's d and 0.7 for a metal's p."}, "notes": ["Our DFT code projects the states on free atoms' orbitals, made orthogonal by Löwdin's method, and our own script averages over energy, so counts and shares are approximate.", "A shell's centre is the mean energy of the middle 80% of its filled states, over all its element's atoms, and its marks are the means around their 10% and 90% points. Its count includes its share of the bonds, so a formally empty shell has one too.", "What a shell has below the lowest energy that is counted, as in the 2s bands of N, O and F, is left out, so its count can be short.", "Energies are from the valence-band top, and states are counted down to −12 eV. A shell may have gaps between its marks, so its centre is a mean and needn't be a level. Weight in a distant band can pull a mark far out, and the centre too.", "The shares of the highest filled and the lowest empty state are means over any states that are degenerate with them. Those within 0.3 eV can differ, since a flatter band nearby can outweigh that state.", "The rest of the states lies in shells that aren't named, such as most elements' outer s, or in no orbital, as between the atoms. Most metals' empty p shells aren't projected on, so their neighbours' counts and shares take in part of that weight.", "The remaining notes are on the crystal's structure and ground state.", "In a wide-gap oxide of Ti, V, Nb, Ta, Mo or W, the gap in r²SCAN is typically 0 to 15% below the measured edge of absorption, by our tests."], "values": {"filled_shells": {"Nb 4d": {"electrons_per_atom": 2.3, "centre_eV": -2.94, "lower_mark_eV": -3.7, "upper_mark_eV": -0.4}, "O 2p": {"electrons_per_atom": 4.7, "centre_eV": -0.5, "lower_mark_eV": -2.6, "upper_mark_eV": 0.0}, "F 2p": {"electrons_per_atom": 5.6, "centre_eV": -1.91, "lower_mark_eV": -3.5, "upper_mark_eV": -0.5}}, "shares_within_0.3_eV_of_the_valence_band_top_percent": {"O 2p": 48, "F 2p": 45, "Nb 4d": 5, "the rest": 2}, "shares_within_0.3_eV_of_the_conduction_band_bottom_percent": {"Nb 4d": 67, "O 2p": 17, "F 2p": 9, "the rest": 7}, "shares_of_the_highest_filled_state_percent": {"O 2p": 58, "F 2p": 34, "Nb 4d": 6, "the rest": 2}, "shares_of_the_lowest_empty_state_percent": {"Nb 4d": 66, "O 2p": 17, "F 2p": 9, "the rest": 7}}, "structure": {"cell": {"a": 5.628, "b": 5.732, "c": 16.765}, "sites": [["Na", "4a", 0.2148, 0.0075, 0.0047], ["Na", "4a", 0.2348, 0.0335, 0.7417], ["Na", "4a", 0.2394, 0.5156, 0.1245], ["Nb", "4a", 0.2454, 0.4907, 0.3749], ["O", "4a", 0.0144, 0.157, 0.6106], ["F", "4a", 0.0534, 0.2505, 0.4388], ["F", "4a", 0.0845, 0.1596, 0.1341], ["F", "4a", 0.0802, 0.2714, 0.2987], ["F", "4a", 0.1319, 0.1765, 0.8764], ["F", "4a", 0.1536, 0.4219, 0.7607], ["F", "4a", 0.2194, 0.6048, 0.4897]], "relaxed_in": "r²SCAN", "starting_structure": "a calculated one from the Materials Project"}, "ground_state": {"method": "r²SCAN", "program": "our DFT code", "energy_above_hull_meV_per_atom": 0, "magnetic_order": "none"}, "run_times": {"this_property": ["Our DFT code, r²SCAN single point with density of states (44 atoms, 75 k-points, 400-point k-mesh for the density of states): 3.3 min on 16 vCPUs (AMD EPYC)."]}}